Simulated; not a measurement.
{"formula": "Tl4TiSe4", "space_group": "P2_1/c", "property": "electric field gradients and quadrupole couplings", "method": {"name": "r²SCAN+rVV10", "program": "dft", "known_error": "In our tests on 74 crystals, 83 quadrupole couplings of various elements lay typically 10% from the measured ones, and within 25% four times in five, though small ones can be far off."}, "notes": ["The gradients are for atoms at rest. Vzz is the tensor's principal value of largest size. A coupling is the size of eQVzz/h, for the isotope's tabulated quadrupole moment Q (Stone, IAEA, INDC(NDS)-0833, 2021). A site's number counts its element's sites in the structure's order.", "Spin–orbit coupling is left out, which can move the gradients at and beside Tl. In our tests it moved some heavy elements' by next to nothing, and Bi's in Bi₂Se₃ by over half.", "We haven't compared a gradient at Tl1, Tl2, Tl3 and Tl4 with measurement, so the known error doesn't cover it.", "The remaining notes are on the crystal's structure and ground state.", "The gap in r²SCAN+rVV10 is typically 20 to 30% too narrow, by our tests.", "With spin–orbit coupling a gap in r²SCAN+rVV10 is usually too narrow, so it needn't be nearer the real one than the gap without."], "caution": "Some of these results are doubtful; see the notes after them.", "values": {"sites": {"Tl1": {"Vzz_1e21_V_per_m2": 4.2, "asymmetry": 0.89}, "Tl2": {"Vzz_1e21_V_per_m2": 7.3, "asymmetry": 0.96}, "Tl3": {"Vzz_1e21_V_per_m2": 9.13, "asymmetry": 0.88}, "Tl4": {"Vzz_1e21_V_per_m2": -9.45, "asymmetry": 0.72}, "Ti": {"Vzz_1e21_V_per_m2": 0.77, "asymmetry": 0.51, "Vzz_axis": "at 57° to its shortest bond (to Se)", "isotope": "49Ti", "quadrupole_coupling_size_MHz": 4.61, "highest_NQR_line_MHz": 0.962}, "Se1": {"Vzz_1e21_V_per_m2": -5.37, "asymmetry": 0.96}, "Se2": {"Vzz_1e21_V_per_m2": -5.99, "asymmetry": 0.43}, "Se3": {"Vzz_1e21_V_per_m2": -7.13, "asymmetry": 0.67}, "Se4": {"Vzz_1e21_V_per_m2": -6.48, "asymmetry": 0.98}}}, "structure": {"cell": {"a": 8.515, "b": 8.39, "c": 15.696, "beta": 103.61}, "sites": [["Tl", "4e", 0.0332, -0.0032, 0.1252], ["Tl", "4e", 0.194, 0.6072, 0.13], ["Tl", "4e", 0.3913, 0.2058, 0.861], ["Tl", "4e", 0.4012, 0.1759, 0.1112], ["Ti", "4e", 0.2066, 0.6114, 0.8776], ["Se", "4e", 0.0511, 0.1761, 0.7159], ["Se", "4e", 0.1751, 0.1172, 0.4638], ["Se", "4e", 0.296, 0.6612, 0.4662], ["Se", "4e", 0.3969, 0.5524, 0.7924]], "relaxed_in": "r²SCAN+rVV10", "starting_structure": "a calculated one from the Materials Project"}, "ground_state": {"method": "r²SCAN+rVV10", "program": "dft", "energy_above_hull_meV_per_atom": 0, "magnetic_order": "none"}, "notes_on_the_results": {"notes": ["Where the asymmetry is near 1, Vzz's sign and axis say little.", "The remaining notes are on the crystal's structure and ground state.", "The ground state's band edges weren't searched for again with spin–orbit coupling, so its gap with that may be too wide."]}, "run_times": {"this_property": ["r²SCAN+rVV10 single point with electric field gradients (36 atoms, 48 k-points): 40 s on 16 vCPUs (AMD EPYC)."]}}